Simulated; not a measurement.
{"formula": "Ni3V2O8", "space_group": "Cmce", "property": "the elastic constants, and the bulk, shear and Young's moduli", "method": {"name": "small strains, starting from the crystal as relaxed in MS2", "program": "VASP 6.6.1", "run_in": "MS2", "as_run": ["VASP strained the relaxed crystal, in MS2."], "in_general": "The cell is strained slightly along each independent direction, its atoms are relaxed, and the elastic constants are read from the stresses, in the ground state's own method and magnetic order. The moduli are Hill's means for a dense polycrystal at 0 K. They say how a perfect crystal gives at first, and nothing of when it yields or breaks. Our DFT code, VASP or ABINIT gives the forces and stresses, and our own scripts fit the constants to them. Outside our DFT code they also relax the atoms, and they correct VASP's stress for its cutoff."}, "notes": ["VASP strained the relaxed crystal, in MS2."], "values": {"bulk_modulus_in_GPa": 144, "shear_modulus_in_GPa": 68, "Young's_modulus_in_GPa": 177}, "structure": {"cell": {"a": 5.874, "b": 11.366, "c": 8.191}, "sites": [["Ni", "4a", 0, 0, 0], ["Ni", "8e", 0.25, 0.1297, 0.25], ["V", "8f", 0, 0.1245, 0.6181], ["O", "8f", 0, -0.0004, 0.2456], ["O", "8f", 0, 0.2477, 0.2306], ["O", "16g", 0.2366, 0.1185, 0.4974]], "relaxed_in": "MS2", "starting_structure": "a measured one from the Crystallography Open Database"}, "notes_on_the_results": {"notes": ["Elastic constants in GPa (atoms relaxed under strains of about 1%, x along a and y in the plane of a and b, averaged over magnetic domains): C₁₁ = 227, C₁₂ = 99.6, C₁₃ = 95.4, C₂₂ = 251, C₂₃ = 98.1, C₃₃ = 232, C₄₄ = 62.9, C₅₅ = 73.1, C₆₆ = 68.0.", "A polycrystal, by Hill's mean: bulk modulus 144 GPa, shear modulus 68.5 GPa, Young's modulus 177 GPa, Poisson's ratio 0.29."]}, "run_times": {"this_calculation": ["The learned potential PET-OMat, finite-difference Hessian to precondition DFT's relaxation, 9 runs (26 atoms): 13 to 16 s each on 4 vCPUs (AMD EPYC), summing to 2.2 min.", "VASP, MS2 relaxation in a fixed cell for the elastic constants, 9 runs (26 atoms, 72 k-points, spin-polarised): from 47 min (5 steps) to 2.7 h (10 steps) on 32 vCPUs, summing to 16 h.", "Together these used 505 vCPU-hours."]}}